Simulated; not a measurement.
{"formula": "La6BiSe3S2", "space_group": "C2/m", "property": "Bader charges", "method": {"name": "r²SCAN+rVV10, with Bader's analysis of the density", "program": "our DFT code", "known_error": "In our tests on over 100 crystals, our DFT code's and VASP's mean charges of an element differed by 0.01 e in the median, and by about 0.3 e at most, in perchlorates, where our DFT code's match a calculation with all the electrons."}, "notes": ["A Bader charge is not an oxidation state: in a salt it's usually smaller, and in an alloy it also counts how the atoms share the space.", "Our own script averages the atoms' charges, and gives any maximum of the density on a bond between two like atoms of a non-metal or metalloid to those atoms.", "Electrons between the atoms, as in an electride, count as an atom's unless the density has a maximum there.", "The values leave out spin–orbit coupling."], "structure": {"cell": {"a": 18.817, "b": 4.322, "c": 8.651, "beta": 103.33}, "sites": [["La", "4i", 0.1707, 0, 0.5754], ["La", "4i", 0.1732, 0, 0.0993], ["La", "4i", 0.4935, 0, 0.7325], ["Bi", "2a", 0, 0, 0], ["Se", "2c", 0, 0, 0.5], ["Se", "4i", 0.3376, 0, 0.1684], ["S", "4i", 0.3314, 0, 0.6641]], "relaxed_in": "r²SCAN+rVV10", "starting_structure": "a calculated one from the Alexandria database"}, "values": {"mean_charges_e": {"La": 1.54, "Bi": -1.58, "Se": -1.49, "S": -1.61}, "mean_basin_volumes_Å3": {"La": 23.7, "Bi": 41.0, "Se": 33.4, "S": 29.6}}, "ground_state": {"method": "r²SCAN+rVV10", "program": "our DFT code", "energy_above_hull_meV_per_atom": 48, "magnetic_order": "none"}, "run_times": {"this_property": ["Our DFT code, r²SCAN+rVV10 single point with Bader charges (12 atoms, 288 k-points): 26 s on 16 vCPUs (AMD EPYC)."]}}